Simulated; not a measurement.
{"formula": "LaRh2Al9", "space_group": "I4_1/amd", "property": "optical response and colour of a metal", "method": {"name": "r²SCAN", "program": "dft", "known_error": "In our tests on 21 metals, its reflectance near 633 nm missed the measured one by 4 percentage points in the median, but by 19 to 28 in copper, TiN and AuAl₂, and in an earlier test by 38 in VN."}, "notes": ["The spectrum is that of independent particles, without local fields or spin–orbit coupling. The free electrons' damping isn't calculated, but taken as 0.1 eV. The transitions between bands are smeared by 0.1 eV, and their lifetimes, which would smooth peaks and dips, are left out.", "A reflectance is a flat surface's at normal incidence, and the colour is that of its mirror reflection in daylight. They and ε are means over polarisations. The film is free-standing and has that mean ε, and the sunlight is AM1.5G. The sphere is far smaller than the wavelength, and a value for a range is a mean over photon energy.", "r²SCAN misplaces the f levels of La, so the transitions from or to them are unreliable.", "The lowest plasmon is taken as the first energy at which ε₁ rises through zero with an ε₂ under 2, or under 5 if that zero is sharp. The strongest peak of energy loss can lie far higher. Over 8 eV ε₁ often grazes zero, so the plasmon can be many eV wide, and another zero could have counted. Its energy hasn't been tested against measurement."], "values": {"unscreened_plasma_energy_of_free_electrons_eV": 2.46, "least_unscreened_plasma_energy_over_polarisations_eV": 1.88, "polarisation_of_plasmon_and_onset": "along c", "lowest_plasmon_eV": 15.96, "interband_onset_eV": null, "reflectance_percent": {"450 nm": 60, "550 nm": 59, "633 nm": 58, "650 nm": 59}, "permittivity_at_633_nm": {"ε1": -0.51, "ε2": 26}, "interband_ε2": {"0.5 eV": 97, "0.75 eV": 58, "1 eV": 47, "1.25 eV": 33, "1.5 eV": 28, "2 eV": 26, "3 eV": 16, "5 eV": 9.5}, "plasmonic_quality_−ε1/ε2_at_633_nm": 0.02, "colour_CIELAB": {"L*": 81, "a*": 0, "b*": -1, "C*": 1}, "sunlight_absorbed_by_an_opaque_piece_percent": 37, "daylight_through_a_10_nm_film_percent": 17, "width_of_hyperbolic_range_eV": 0.0, "absorption_of_a_small_sphere_in_water_um2_per_um3": {"400 to 700 nm": 12, "700 to 1350 nm": 4.1}, "mean_interband_ε2_from_800_to_2500_nm": 48}, "structure": {"origin_choice": 2, "cell": {"a": 10.691, "c": 7.014}, "sites": [["La", "4a", 0, 0.75, 0.125], ["Rh", "8d", 0, 0, 0.5], ["Al", "4b", 0, 0.25, 0.375], ["Al", "32i", 0.1229, 0.0483, 0.1887]], "relaxed_in": "r²SCAN", "starting_structure": "a calculated one from the Alexandria database"}, "ground_state": {"method": "r²SCAN", "program": "dft", "energy_above_hull_meV_per_atom": 10, "magnetic_order": "none"}, "notes_on_the_results": {"notes": ["The free electrons' plasma energy is 2.46 eV (1.9 across c and 3.3 along c). The plasmon is given for light polarised along c, where the crystal conducts best. With the transitions between bands, the lowest plasmon lies at 15.96 eV, where that polarisation's ε₁ rises through zero and ε₂, with the free electrons' part, is 0.39.", "For light polarised along c, the ε₂ of the transitions between bands is already over 1 at 0.3 eV, the lowest energy that is looked at, so no onset is given. A clear window, in which it stays under 1 just above the plasmon, is looked for only where the plasmon lies under 5 eV.", "At 633 nm, by axis, ε is 0.78 + 29i across c and −3.1 + 21i along c.", "The absorption of a small sphere of it in water has no strong, clear peak between 0.5 and 5 eV, but rises to 55 μm² per μm³ by 5 eV. The sphere's plasmon needs ε₁ near −3.5 and a small ε₂.", "From 0.3 eV, the lowest energy that is looked at, to 2.18 eV, ε₁ is negative for one polarisation and positive for another. But to count as hyperbolic it has to be larger in size than ε₂ in both, and no such range is 0.05 eV wide. Within that stretch it comes nearest at 1.56 eV, where ε is 8.3 + 32i across c and −12 + 22i along c."]}, "run_times": {"this_property": ["r²SCAN single point with independent-particle optics (24 atoms, 160 k-points, 80-point k-mesh for the optics, 236 bands, k·p interpolation between the k-points): 46 s on 16 vCPUs (AMD EPYC)."]}}